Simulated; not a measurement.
{"formula": "NiRhPt", "space_group": "Cm", "property": "magnetic moments under pressure", "method": {"name": "r²SCAN, from cells of slightly less and more volume with the shape and atoms relaxed, at 0 K", "program": "dft", "known_error": "In our tests of r²SCAN on three strongly magnetic metals, the net moment's fall with pressure was within 12% of the measured one in two of them, but three times too small in YFe₂, and in 29 crystals whose d ln m/d ln V was 1 or more, another meta-GGA found no magnetic order in half, and typically differed by a factor of two in the rest."}, "notes": ["The values leave out spin–orbit coupling.", "The remaining notes are on the crystal's structure and ground state.", "The magnetic orders were compared without spin–orbit coupling, which is strong on Rh, and can change which is lowest.", "r²SCAN can give a metal moments that are too large, or that the real one lacks, and can choose the wrong order."], "values": {"log_moment_slope_with_log_volume": 2.32, "hydrostatic_bulk_modulus_GPa": 235}, "structure": {"cell": {"a": 8.402, "b": 3.78, "c": 5.331, "beta": 107.64}, "sites": [["Ni", "2a", 0, 0, 0], ["Ni", "2a", 0.3331, 0, 0.6679], ["Rh", "2a", -0.0001, 0, 0.5048], ["Rh", "2a", 0.6691, 0, 0.3416], ["Pt", "2a", 0.3374, 0, 0.1669], ["Pt", "2a", 0.6626, 0, 0.8349]], "relaxed_in": "r²SCAN", "starting_structure": "a calculated one from the Alexandria database"}, "ground_state": {"method": "r²SCAN", "program": "dft", "energy_above_hull_meV_per_atom": 38, "magnetic_order": "ferromagnetic"}, "notes_on_the_results": {"notes": ["With 2% less and more volume (steps of 0.02 in ln V), and the shape and atoms relaxed, in the same magnetic order, the pressure changes by +4.98 and −4.44 GPa, which is a bulk modulus of 235 GPa. Each 1% of volume changes a by 0.35%, b by 0.33% and c by 0.33%, and the angles too.", "The integral of the spin density's size, which is 0.76 μB per atom, changes by −4.38% when squeezed and by +4.90% when stretched, so d ln m/d ln V is 2.32. The net moment changes by −0.085 and +0.096 μB per formula unit."]}, "run_times": {"this_property": ["r²SCAN relaxation in a fixed cell, 9 runs (6 atoms, 1,200 k-points, spin-polarised): from 28 s to 89 s (both of those: 2 steps) on 16 vCPUs, summing to 8.4 min."]}}